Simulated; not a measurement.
{"formula": "Li3Zn2SbO6", "space_group": "C2/m", "property": "point defect", "of": {"defect": "Co on Zn's site"}, "method": {"name": "DD-RSH-CAM supercell at one k-point, with the atoms held where r²SCAN left them after a search in PBEsol, and corrected for its size", "program": "VASP 6.6.1, with our DFT code for the band gap and the permittivities, and pydefect 0.10.1 for the correction", "known_error": "Only four levels of V to Ni in semiconductors were checked, which were 0.5 eV from measured ones on average and up to 1.2."}, "notes": ["Charges from +3 to −1 were calculated, in a supercell of 96 atoms whose images lie 10.4 Å apart. There, at one mean-value k-point, away from Γ, VASP relaxed 25 defect structures with PBEsol, and then, with r²SCAN, the best at each charge that the defect held. A relaxation stops, often at its first step in the second functional, once it is predicted to gain under 4 meV more in the first or 8 meV in the second, and that gain is counted. One that runs out of steps may have up to 50 meV left. The size correction (after Kumagai and Oba) uses a static permittivity of 14 to 25 by axis.", "Only the nearest neighbours are listed, so longer bonds may be left out.", "In our tests on nine oxides of Zn, Cd or main-group metals, DD-RSH-CAM's gap was always wider than the measured one, by 0.7 eV on average. So this gap may be too wide, and levels may lie nearer one edge or both than is given.", "The remaining notes are on the crystal's structure and ground state.", "The gap in r²SCAN is typically 20 to 30% too narrow, by our tests."], "caution": "Some of these results are doubtful; see the notes after them.", "structure": {"cell": {"a": 5.246, "b": 9.035, "c": 5.181, "beta": 110.21}, "sites": [["Li", "2a", 0, 0, 0], ["Li", "4g", 0, 0.329, 0], ["Zn", "4h", 0, 0.1664, 0.5], ["Sb", "2d", 0, 0.5, 0.5], ["O", "4i", 0.263, 0, 0.7284], ["O", "8j", 0.235, 0.3425, 0.7356]], "relaxed_in": "r²SCAN", "starting_structure": "a calculated one from the Materials Project"}, "values": {"host_band_gap_eV": 6.36, "stable_charges": [2, 1, 0], "transition_levels": [{"charges": "+2/+1", "above_valence_band_eV": 1.09, "below_conduction_band_eV": 5.26}, {"charges": "+1/0", "above_valence_band_eV": 1.41, "below_conduction_band_eV": 4.94}]}, "ground_state": {"method": "r²SCAN", "program": "our DFT code", "energy_above_hull_meV_per_atom": 13, "magnetic_order": "none"}, "notes_on_the_results": {"notes": ["VASP then ran DD-RSH-CAM on four of the defect's structures and on the perfect cell, with the atoms held. Those are the states that were stable in r²SCAN or might become so, with any other spin that lay lowest in PBEsol but that neither of the two could hold, and the hybrid hasn't tested any other charge. The valence-band top is the perfect cell's highest level, moved by r²SCAN's step from its k-point to the true top, and the gap of 6.4 eV is DD-RSH-CAM's by our DFT code. These values leave out spin–orbit coupling, which hardly changes the ground state's gap. DD-RSH-CAM's share of exact exchange falls from 100% at short range to 28% at long range, which is the inverse of the crystal's electronic permittivity, and is half way between at 0.3 Å.", "As the Fermi level rises through the gap, the defect's charge goes from +2 to +1, then 0. (+2/+1) lies 1.09 eV above the valence-band top and 5.26 eV below the conduction-band bottom. (+1/0) lies 1.41 eV above the valence-band top and 4.94 eV below the conduction-band bottom. No negative state was found to be stable in the gap.", "Counting from the valence-band top, the study from r²SCAN's energies, in HSE06's gap of 4.5 eV, has (+2/+1) at 0.84 eV; (+1/0) at 2.44 eV; (0/−1) at 4.47 eV. That puts (+2/+1) 3.71 eV, (+1/0) 2.11 eV and (0/−1) 0.08 eV below HSE06's conduction-band bottom.", "At a charge of +1, it has 6 O at 1.96 Å, where Zn had 6 O at 2.11 to 2.14 Å. At a charge of 0, with three unpaired electrons and 94% of the atoms' spin on one Co, it has 6 O at 2.10 to 2.14 Å, where Zn had 6 O at 2.11 to 2.14 Å. At a charge of +2, with one unpaired electron and 64% of the atoms' spin on one Co, it has 6 O at 1.87 to 1.94 Å, where Zn had 6 O at 2.11 to 2.14 Å.", "At a charge of −1 at least one starting structure didn't settle, or rearranged the whole cell, and is left out. Where Co has a partly filled d or f shell, its levels are less sure, since its structures and spins come from semilocal functionals, and a hybrid too can misplace such a shell."]}, "run_times": {"this_property": ["Our DFT code, r²SCAN DFPT permittivity and Born charges with their ground state (12 atoms, 100 k-points, further k-points of its own for the field's response): 10 s on 16 vCPUs (AMD EPYC).", "Our DFT code, RPA@r²SCAN dielectric matrix at one q-point with its ground state (12 atoms, 5 k-points, 1,034 empty bands, 150 eV screening cutoff): 13 s on 16 vCPUs (AMD EPYC).", "Our DFT code, DD-RSH-CAM single point (12 atoms, 40 k-points): 19 s on 16 vCPUs (AMD EPYC).", "Our DFT code, DD-RSH-CAM's screened stand-in single point with band energies (12 atoms, 40 k-points, bands at 2 k-points): 39 s on 16 vCPUs (AMD EPYC).", "Our DFT code, r²SCAN single point (12 atoms, 100 k-points): 9 s on 4 vCPUs (AMD EPYC).", "Our DFT code, HSE06 single point with band energies (12 atoms, 40 k-points, bands at 2 k-points): 23 s on 16 vCPUs (AMD EPYC).", "Our DFT code, r²SCAN single point with band energies (12 atoms, 180 k-points, bands at 4 k-points): 12 s on 4 vCPUs (AMD EPYC).", "Our DFT code, r²SCAN DFPT Γ-point phonons, permittivity and Born charges with their ground state (12 atoms, 100 k-points, further k-points of its own for the field's response): 21 s on 16 vCPUs (AMD EPYC).", "pydefect, finite-size charge corrections, 29 runs: 2 to 4 s each on 4 vCPUs, summing to 79 s.", "Its runs, timed or not, include those on the perfect crystal, and the semilocal search for the defect's structures."]}}